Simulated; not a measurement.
{"formula": "TiRhAs", "space_group": "Pnma", "property": "relaxed structure and formation energy", "method": {"name": "r²SCAN", "program": "dft", "known_error": "On compounds other than oxides and halides in our tests, it missed measured formation enthalpies by 0.06 eV per atom and volumes by 1.6% on average. Its competing phases and elements may have used one too. Put on one zero, their energies agreed within 0.13 meV per atom in nine of ten, but about one magnetic run in fifty ended in another state."}, "notes": ["A learned potential took the relaxation's first steps, and DFT finished it. No distortion of lower symmetry was looked for, except any that an order of spins or orbitals brings, so the crystal may be unstable against one.", "The hull is built from a list of measured and predicted phases of these elements, in the same method. Most of those were relaxed by a learned potential and then loosely by DFT, which in a few left the potential's cell as it was.", "In our tests the cohesive energies of 22 transition metals missed by 0.4 eV per atom on average, and a compound carries its elements' errors in proportion.", "The formation energy is relative to ω-Ti (lower in r²SCAN than its usual form), fcc Rh and black As (not its usual form).", "A real form can lie above another if it is made at high pressure or temperature. DFT can also misrank two forms, as r²SCAN puts rutile above anatase, and hcp Co above bcc."], "caution": "Some of these results are doubtful; see the notes after them.", "structure": {"cell": {"a": 6.363, "b": 3.811, "c": 7.392}, "sites": [["Ti", "4c", 0.0318, 0.25, 0.1821], ["Rh", "4c", 0.1427, 0.25, 0.5643], ["As", "4c", 0.2485, 0.25, 0.8783]], "relaxed_in": "r²SCAN", "before_relaxation": {"source": "a measured one from the Crystallography Open Database", "space_group": "Pnma", "cell": {"a": 6.334, "b": 3.816, "c": 7.388}, "sites": [["Ti", "4c", 0.028, 0.25, 0.184], ["Rh", "4c", 0.145, 0.25, 0.564], ["As", "4c", 0.257, 0.25, 0.878]]}}, "values": {"formation_energy_eV_per_atom": -0.96, "energy_above_hull_meV_per_atom": 53, "cohesive_energy_eV_per_atom": 5.29, "band_gap_eV": 0.0, "states_at_fermi_level_per_eV_per_atom": 0.14, "unenhanced_sommerfeld_coefficient_mJ_per_K2_per_mol_of_atoms": 0.32, "density_g_per_cm3": 8.36, "volume_Å3_per_atom": 14.94, "magnetic_order": "none", "dimensions_of_bonding": 3, "is_polar": false, "nearest_neighbours_Å": {"Rh–As": 2.42, "Ti–As": 2.64}, "neighbours": {"Ti": "5 As (1 at 2.64, 2 at 2.65 and 2 at 2.77 Å), 6 Rh at 2.89 to 3.07 Å and 4 Ti (2 at 3.32 and 2 at 3.34 Å)", "Rh": "4 As (1 at 2.42, 2 at 2.45 and 1 at 2.54 Å), 2 Rh at 2.80 Å and 6 Ti at 2.89 to 3.07 Å [RhAs₄ tetrahedron, angles 97 to 117°]", "As": "4 Rh (1 at 2.42, 2 at 2.45 and 1 at 2.54 Å) and 5 Ti (1 at 2.64, 2 at 2.65 and 2 at 2.77 Å)"}, "lowest_mixture_of_other_formulas": [{"formula": "Ti2Rh5As", "space_group": "Pbam", "share_of_atoms": 0.485, "formation_energy_eV_per_atom": -0.81, "structure_is_from": "Alexandria"}, {"formula": "TiAs", "space_group": "P6_3/mmc", "share_of_atoms": 0.424, "formation_energy_eV_per_atom": -1.06, "structure_is_from": "the Materials Project"}, {"formula": "RhAs2", "space_group": "P2_1/c", "share_of_atoms": 0.091, "formation_energy_eV_per_atom": -0.568, "structure_is_from": "the Materials Project"}], "energy_above_that_mixture_meV_per_atom": -66}, "measured": ["Measured at an unlisted temperature: a = 6.334 Å, b = 3.816 Å and c = 7.388 Å (Annales de Chimie (Paris) 9, 589, 1984; COD 1008991). The relaxed volume is 0.4% larger. In the measured cell, the relaxed fractional coordinates put every atom within 0.06 Å of its measured place.", "Measured: volume 14.88 Å³/atom (diffraction)."], "notes_on_the_results": {"notes": ["The states at the Fermi level are averaged over about 0.1 eV. Its bands overlap so little that this average may be what gives it most of them, so they and the Sommerfeld coefficient are only rough.", "Through its 5 As, Ti shares edges with 6 Ti and 6 Rh, and corners with 8 Ti (Ti–As–Ti 135 to 138°) and 8 Rh. Through its 4 As, Rh shares edges with 6 Ti and 2 Rh, and corners with 8 Ti and 8 Rh (Rh–As–Rh 102 to 128°).", "The crystal lies 53 meV per atom above another structure of this formula, one from OQMD in space group F-43m. That structure has a formation energy of −1.013 eV per atom and 16.8 Å³ per atom, and is listed with 3 atoms in its primitive cell. On its own mesh of k-points, that structure's gap is 1.1 eV in r²SCAN.", "The relaxed crystal is itself among the listed phases, one from the Materials Project, and the Materials Project or the COD lists a sample in its space group.", "No lower state came from starting with parallel spins.", "It has no gap, as the valence and conduction bands overlap, by at least 0.14 eV.", "Its bands, in r²SCAN, touch or overlap only slightly, and that functional can close a real gap."]}, "run_times": {"relaxation_and_ground_state": ["r²SCAN single point, 5 runs (12 atoms): from 10 s (200 k-points, light settings) to 34 s (200 k-points, spin-polarised, light settings) on 4 vCPUs, summing to 95 s.", "r²SCAN relaxation (12 atoms, 224 k-points, 6 steps): 8 s on 16 vCPUs (AMD EPYC).", "r²SCAN single point with band energies, 2 runs (12 atoms, 240 k-points): 11 s (bands at 232 k-points) and 23 s (bands at 692 k-points) on 16 vCPUs (AMD EPYC).", "r²SCAN single point with band energies, 2 runs (12 atoms, 240 k-points): 15 s (bands at 25 k-points) and 19 s (bands at 32 k-points) on 4 vCPUs (AMD EPYC).", "Together these used 20 vCPU-minutes."]}}